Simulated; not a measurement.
{"material": "Er₂Pt on GaSb(110)", "family": "metallic compounds on III–V and II–VI semiconductors", "design": {"semiconductor": "GaSb", "face": "(110)", "contact": "Er2Pt"}, "name": "Er₂Pt on GaSb(110)", "semiconductor": "GaSb", "semiconductor_face": "(110)", "contact": "Er2Pt", "contact_structure": "relaxed from COD 1524412", "contact_space_group": "Pnma", "spin": "none, so any magnetic order is left out", "terminating_element": null, "segregated_element": null, "method": "Periodic cells of alternating semiconductor and contact, each with two interfaces and its own orientation of the contact, which takes the strain. The learned potential PET-MAD chose each cell's endings and arrangement. Our DFT code then relaxed all but the semiconductor's middle in r²SCAN (PAW, 480 eV). A barrier joins r²SCAN's Fermi level to the bulk's HSE06 band edges through the electrostatic potential in that middle, with spin–orbit coupling in the valence edge. It and the interface energy are means of the cell's two interfaces. The interface energy is against the bulk semiconductor and the strained contact, whose strain energy is the learned potential's, at the chemical potentials given, which are in the middle of any range that is left free, and against the pure element for any added atoms. That with no reservoir has each cell at the potentials that favour it least, of those that the two crystals allow. A relaxation has settled once its forces are under 0.12 eV/Å and the next step promises under 0.03 eV, or once they are under 0.35 eV/Å and two steps have gained under 0.03 eV.", "check_against_measurements": {"summary": "This method failed its comparison with measurements on such contacts. Against 47 published barriers of cleanly laid contacts on III–V crystals, nearly all pure metals and two on an antimony-covered face, it was 0.30 eV off (root mean square), and 0.19 eV too low on average. The difference between two contacts on one crystal was 0.22 eV off, which is worse than the 0.17 eV of predicting none, though the difference between two semiconductors under one metal did beat that. These compounds, the ordered alloys and interface energies are unchecked. So these values are this method's, and aren't known to be a real contact's.", "properties": {}}, "known_limit": "Where our DFT code holds a lanthanide's 4f shell in the core, it uses pslibrary's PAW files with an added f projector. That projector was set by agreement with VASP, so a repeat in VASP isn't wholly independent.", "notes": ["the 4f electrons of Er are held in the core, as for a trivalent atom", "every interface is clean and at 0 K; the search lets the outer 3 to 4 Å of each crystal mix, which for a reactive metal can take up most or all of the contact, as that may be only 11 Å thick", "the search is short and can miss the lowest arrangement, and the barriers have no image lowering or band bending", "the k-mesh is shifted to leave out the zone's centre, so states at a band's very edge aren't sampled; a negative barrier means that the Fermi level lies in the band, and its size is rough", "VASP supplied the band edges' small steps from the k-mesh to the true extrema, and the spin–orbit shift", "the learned potential was given Y in place of Er"], "caution": "Some of these results are doubtful; see the notes after them.", "electron_barrier_eV": 0.13, "hole_barrier_eV": 0.41, "hse06_band_gap_eV": 0.54, "interface_energy_J_per_m2": -0.29, "interface_energy_with_no_reservoir_J_per_m2": -0.08, "values_are": "means over the cells", "cells_without_a_result": 0, "barrier_standard_error_eV": 0.14, "barrier_standard_error_is": "from the 0.14 eV by which such a contact's cells usually scatter", "chemical_potentials_against_the_elements_eV": {"Ga": -0.23, "Sb": -0.23, "Er": -0.82, "Pt": -1.63}, "cells": [{"contact_face": "(001)", "contact_strains_percent": [6.2, 0.7], "area_angstrom2": 106.4, "formula": "Er57Ga51Pt27Sb52", "electron_barrier_eV": 0.13, "hole_barrier_eV": 0.41, "interface_energy_J_per_m2": -0.29, "depth_of_the_deepest_atom_whose_bonding_differs_from_the_bulks_angstrom": 4.3, "k_mesh": [4, 2, 1], "largest_force_eV_per_angstrom": 0.073, "relaxation_settled": true, "thickest_mixed_layer_angstrom": 5.4, "contact_atoms": 84, "contact_atoms_over_3.6_angstrom_from_the_semiconductors": 43, "structure_from_the_learned_potential": {"lattice_angstrom": [[8.672, 0.0, 0.0], [0.0, 12.264, 0.0], [-1.879, -2.136, 47.171]], "species": ["Er", "Pt", "Pt", "Pt", "Er", "Er", "Er", "Er", "Er", "Sb", "Pt", "Pt", "Ga", "Pt", "Sb", "Er", "Er", "Er", "Ga", "Er", "Ga", "Sb", "Ga", "Er", "Sb", "Er", "Sb", "Er", "Sb", "Er", "Ga", "Sb", "Ga", "Sb", "Ga", "Sb", "Ga", "Sb", "Sb", "Ga", "Ga", "Sb", "Ga", "Sb", "Sb", "Ga", "Sb", "Ga", "Sb", "Ga", "Ga", "Sb", "Sb", "Sb", "Sb", "Ga", "Ga", "Ga", "Ga", "Sb", "Sb", "Sb", "Sb", "Ga", "Ga", "Ga", "Ga", "Sb", "Sb", "Sb", "Sb", "Ga", "Ga", "Ga", "Ga", "Sb", "Sb", "Sb", "Sb", "Ga", "Ga", "Ga", "Ga", "Sb", "Sb", "Sb", "Sb", "Ga", "Ga", "Ga", "Ga", "Sb", "Sb", "Sb", "Sb", "Ga", "Ga", "Ga", "Ga", "Ga", "Sb", "Ga", "Sb", "Sb", "Sb", "Ga", "Ga", "Ga", "Sb", "Ga", "Sb", "Ga", "Sb", "Ga", "Er", "Sb", "Sb", "Er", "Er", "Er", "Er", "Sb", "Er", "Pt", "Sb", "Sb", "Pt", "Ga", "Ga", "Er", "Ga", "Ga", "Pt", "Er", "Er", "Pt", "Er", "Er", "Pt", "Pt", "Er", "Er", "Er", "Er", "Er", "Pt", "Pt", "Pt", "Er", "Er", "Er", "Er", "Er", "Er", "Pt", "Pt", "Pt", "Er", "Er", "Er", "Er", "Er", "Er", "Pt", "Pt", "Pt", "Er", "Er", "Er", "Er", "Er", "Er", "Pt", "Pt", "Pt", "Er", "Er", "Er", "Er", "Er", "Er", "Pt", "Pt", "Pt", "Er", "Er", "Er"], "cartesian_positions_angstrom": [[2.131, 2.749, -19.553], [4.221, 4.468, -18.986], [8.042, 0.59, -18.134], [1.924, 8.815, -18.42], [5.323, 11.741, -18.152], [8.537, 6.765, -17.776], [2.051, 11.924, -17.513], [4.781, 7.927, -17.522], [0.328, 3.132, -16.962], [6.285, 4.839, -17.261], [3.856, 1.848, -17.423], [2.536, 6.158, -17.14], [6.261, 2.125, -16.447], [3.852, 10.299, -16.152], [7.21, 8.922, -15.581], [7.919, 12.144, -15.406], [1.667, 8.561, -15.492], [3.687, 3.998, -15.579], [1.301, 1.872, -14.468], [4.205, 0.658, -14.801], [7.385, 2.843, -14.051], [0.982, 5.345, -14.868], [3.898, 6.804, -14.809], [6.717, 6.018, -14.364], [1.825, 11.305, -13.897], [4.678, 9.424, -13.551], [6.403, 11.883, -12.895], [8.546, 1.468, -11.577], [2.954, 2.595, -12.459], [8.407, 9.555, -12.472], [4.157, 5.487, -12.39], [2.308, 7.692, -12.138], [8.797, 6.008, -12.152], [6.351, 7.475, -11.642], [4.958, 1.066, -11.234], [4.32, 10.953, -9.861], [6.246, 2.852, -9.898], [8.564, 4.458, -9.94], [0.074, 10.983, -9.808], [2.212, 3.125, -9.758], [2.2, 9.274, -9.867], [4.334, 4.697, -9.778], [6.503, 9.394, -9.7], [2.14, 7.689, -7.672], [2.187, 1.528, -7.617], [8.654, 6.081, -7.652], [6.528, 7.714, -7.616], [4.345, 12.244, -7.554], [6.481, 1.56, -7.572], [4.345, 6.201, -7.569], [-0.011, 0.057, -7.507], [0.0, 10.731, -5.42], [0.0, 4.599, -5.42], [4.336, 10.731, -5.42], [4.336, 4.599, -5.42], [2.168, 3.066, -5.42], [2.168, 9.198, -5.42], [6.504, 3.066, -5.42], [6.504, 9.198, -5.42], [2.168, 1.533, -3.252], [2.168, 7.665, -3.252], [6.504, 1.533, -3.252], [6.504, 7.665, -3.252], [4.336, 6.132, -3.252], [4.336, 0.0, -3.252], [0.0, 6.132, -3.252], [0.0, 0.0, -3.252], [4.336, 4.599, -1.084], [4.336, 10.731, -1.084], [0.0, 4.599, -1.084], [0.0, 10.731, -1.084], [6.504, 9.198, -1.084], [6.504, 3.066, -1.084], [2.168, 9.198, -1.084], [2.168, 3.066, -1.084], [6.504, 7.665, 1.084], [6.504, 1.533, 1.084], [2.168, 7.665, 1.084], [2.168, 1.533, 1.084], [0.0, 0.0, 1.084], [0.0, 6.132, 1.084], [4.336, 0.0, 1.084], [4.336, 6.132, 1.084], [0.0, 10.731, 3.252], [0.0, 4.599, 3.252], [4.336, 10.731, 3.252], [4.336, 4.599, 3.252], [2.168, 3.066, 3.252], [2.168, 9.198, 3.252], [6.504, 3.066, 3.252], [6.504, 9.198, 3.252], [2.168, 1.533, 5.42], [2.168, 7.665, 5.42], [6.504, 1.533, 5.42], [6.504, 7.665, 5.42], [4.336, 6.132, 5.42], [4.336, 0.0, 5.42], [0.0, 6.132, 5.42], [0.0, 0.0, 5.42], [2.142, 3.152, 7.495], [4.353, 4.567, 7.543], [6.547, 9.146, 7.55], [8.618, 4.589, 7.583], [4.319, 10.759, 7.611], [0.082, 10.821, 7.675], [2.165, 9.118, 7.687], [6.498, 2.972, 7.695], [4.188, 0.256, 9.69], [6.489, 7.527, 9.738], [4.182, 5.801, 9.849], [2.062, 7.64, 9.853], [0.011, 5.806, 9.93], [2.221, 2.031, 9.963], [0.195, 0.321, 10.063], [6.725, 10.646, 10.105], [6.436, 1.778, 10.19], [4.172, 10.598, 11.573], [8.456, 3.607, 12.028], [4.282, 7.525, 12.097], [3.986, 3.734, 12.135], [8.518, 7.755, 12.168], [0.078, 10.988, 12.385], [2.604, 0.535, 13.004], [6.096, 2.146, 13.269], [1.926, 5.682, 13.287], [6.331, 5.333, 13.452], [1.657, 3.005, 14.058], [8.437, 1.204, 14.045], [3.618, 9.75, 14.043], [6.024, 11.675, 14.026], [6.199, 8.427, 14.193], [4.137, 2.265, 15.036], [2.259, 7.841, 14.963], [8.39, 6.387, 15.506], [1.048, 10.348, 15.483], [3.565, 11.919, 15.624], [4.269, 6.029, 15.732], [6.94, 2.992, 15.84], [1.912, 4.556, 16.351], [7.353, 9.068, 16.257], [1.524, 1.56, 16.49], [4.476, 9.428, 16.705], [4.196, 3.619, 18.088], [7.349, 11.569, 17.777], [1.688, 7.568, 17.85], [7.175, 2.351, 18.616], [1.614, 10.726, 18.492], [4.354, 6.62, 18.709], [3.919, 12.371, 18.537], [6.788, 7.923, 18.69], [0.654, 4.189, 18.729], [6.411, 4.905, 20.41], [0.713, 0.818, 20.025], [3.625, 9.191, 20.125], [2.948, 2.496, 20.299], [5.994, 10.7, 20.154], [0.128, 6.633, 20.28], [6.06, 1.393, 20.866], [0.197, 9.655, 20.773], [2.88, 5.776, 20.912], [3.159, 11.946, 22.136], [5.862, 7.818, 22.176], [0.361, 3.39, 22.286], [6.216, 4.818, 23.27], [0.264, 0.549, 22.879], [2.95, 8.624, 22.872], [3.984, 3.127, 22.938], [6.538, 11.2, 23.025], [0.473, 6.826, 23.123], [6.89, 2.166, 24.721], [1.05, 10.307, 24.193], [3.787, 6.294, 24.342], [4.561, 0.513, 24.42], [7.296, 8.699, 24.311], [1.795, 4.398, 24.424], [6.844, 6.205, 25.77], [1.981, 1.467, 25.103], [4.222, 9.648, 25.309], [4.202, 3.831, 26.685], [7.346, 10.243, 26.539], [1.45, 7.706, 26.6], [6.731, 2.563, 27.519], [1.692, 10.512, 26.971], [4.237, 6.757, 27.109], [4.506, 12.676, 27.495], [6.182, 7.841, 28.769], [0.573, 4.128, 27.113]]}, "structure_relaxed_in_r2scan": {"lattice_angstrom": [[8.672, 0.0, 0.0], [0.0, 12.264, 0.0], [-1.803, -2.207, 46.642]], "species": ["Er", "Pt", "Pt", "Pt", "Er", "Er", "Er", "Er", "Er", "Sb", "Pt", "Pt", "Ga", "Pt", "Sb", "Er", "Er", "Er", "Ga", "Er", "Ga", "Sb", "Ga", "Er", "Sb", "Er", "Sb", "Er", "Sb", "Er", "Ga", "Sb", "Ga", "Sb", "Ga", "Sb", "Ga", "Sb", "Sb", "Ga", "Ga", "Sb", "Ga", "Sb", "Sb", "Ga", "Sb", "Ga", "Sb", "Ga", "Ga", "Sb", "Sb", "Sb", "Sb", "Ga", "Ga", "Ga", "Ga", "Sb", "Sb", "Sb", "Sb", "Ga", "Ga", "Ga", "Ga", "Sb", "Sb", "Sb", "Sb", "Ga", "Ga", "Ga", "Ga", "Sb", "Sb", "Sb", "Sb", "Ga", "Ga", "Ga", "Ga", "Sb", "Sb", "Sb", "Sb", "Ga", "Ga", "Ga", "Ga", "Sb", "Sb", "Sb", "Sb", "Ga", "Ga", "Ga", "Ga", "Ga", "Sb", "Ga", "Sb", "Sb", "Sb", "Ga", "Ga", "Ga", "Sb", "Ga", "Sb", "Ga", "Sb", "Ga", "Er", "Sb", "Sb", "Er", "Er", "Er", "Er", "Sb", "Er", "Pt", "Sb", "Sb", "Pt", "Ga", "Ga", "Er", "Ga", "Ga", "Pt", "Er", "Er", "Pt", "Er", "Er", "Pt", "Pt", "Er", "Er", "Er", "Er", "Er", "Pt", "Pt", "Pt", "Er", "Er", "Er", "Er", "Er", "Er", "Pt", "Pt", "Pt", "Er", "Er", "Er", "Er", "Er", "Er", "Pt", "Pt", "Pt", "Er", "Er", "Er", "Er", "Er", "Er", "Pt", "Pt", "Pt", "Er", "Er", "Er", "Er", "Er", "Er", "Pt", "Pt", "Pt", "Er", "Er", "Er"], "cartesian_positions_angstrom": [[2.168, 3.054, -19.11], [4.279, 4.65, -18.882], [7.945, 0.609, -18.048], [1.91, 8.79, -18.262], [5.283, 11.626, -18.052], [8.543, 6.768, -17.714], [1.991, 12.168, -17.494], [4.74, 8.027, -17.445], [0.167, 3.116, -16.763], [6.25, 4.848, -17.084], [3.879, 1.88, -17.248], [2.493, 6.061, -16.985], [6.234, 2.034, -16.362], [3.666, 10.321, -16.181], [7.316, 8.861, -15.643], [7.902, 11.993, -15.407], [1.682, 8.461, -15.428], [3.664, 3.935, -15.322], [1.25, 1.735, -14.439], [4.214, 0.562, -14.751], [7.209, 2.706, -13.974], [0.961, 5.239, -14.725], [3.964, 6.786, -14.876], [6.76, 6.02, -14.33], [1.824, 11.228, -13.922], [4.781, 9.377, -13.787], [6.406, 11.808, -12.888], [8.513, 1.435, -11.657], [2.937, 2.447, -12.42], [8.46, 9.533, -12.493], [4.33, 5.361, -12.445], [2.402, 7.709, -12.161], [8.838, 6.141, -12.099], [6.352, 7.541, -11.717], [4.952, 0.974, -11.219], [4.307, 10.934, -9.811], [6.285, 2.797, -9.942], [8.567, 4.496, -9.95], [0.041, 11.002, -9.841], [2.212, 3.169, -9.778], [2.152, 9.28, -9.902], [4.378, 4.667, -9.79], [6.492, 9.385, -9.683], [2.165, 7.71, -7.688], [2.177, 1.548, -7.63], [8.697, 6.067, -7.668], [6.56, 7.702, -7.611], [4.334, 12.259, -7.545], [6.477, 1.563, -7.571], [4.363, 6.197, -7.598], [-0.017, 0.064, -7.513], [0.0, 10.731, -5.42], [0.0, 4.599, -5.42], [4.336, 10.731, -5.42], [4.336, 4.599, -5.42], [2.168, 3.066, -5.42], [2.168, 9.198, -5.42], [6.504, 3.066, -5.42], [6.504, 9.198, -5.42], [2.168, 1.533, -3.252], [2.168, 7.665, -3.252], [6.504, 1.533, -3.252], [6.504, 7.665, -3.252], [4.336, 6.132, -3.252], [4.336, 0.0, -3.252], [0.0, 6.132, -3.252], [0.0, 0.0, -3.252], [4.336, 4.599, -1.084], [4.336, 10.731, -1.084], [0.0, 4.599, -1.084], [0.0, 10.731, -1.084], [6.504, 9.198, -1.084], [6.504, 3.066, -1.084], [2.168, 9.198, -1.084], [2.168, 3.066, -1.084], [6.504, 7.665, 1.084], [6.504, 1.533, 1.084], [2.168, 7.665, 1.084], [2.168, 1.533, 1.084], [0.0, 0.0, 1.084], [0.0, 6.132, 1.084], [4.336, 0.0, 1.084], [4.336, 6.132, 1.084], [0.0, 10.731, 3.252], [0.0, 4.599, 3.252], [4.336, 10.731, 3.252], [4.336, 4.599, 3.252], [2.168, 3.066, 3.252], [2.168, 9.198, 3.252], [6.504, 3.066, 3.252], [6.504, 9.198, 3.252], [2.168, 1.533, 5.42], [2.168, 7.665, 5.42], [6.504, 1.533, 5.42], [6.504, 7.665, 5.42], [4.336, 6.132, 5.42], [4.336, 0.0, 5.42], [0.0, 6.132, 5.42], [0.0, 0.0, 5.42], [2.163, 3.126, 7.546], [4.366, 4.584, 7.561], [6.521, 9.143, 7.583], [8.638, 4.593, 7.592], [4.304, 10.746, 7.606], [0.05, 10.805, 7.684], [2.132, 9.103, 7.722], [6.512, 2.995, 7.684], [4.283, 0.227, 9.699], [6.488, 7.544, 9.806], [4.194, 5.733, 9.925], [2.04, 7.595, 9.908], [-0.032, 5.737, 9.988], [2.303, 2.022, 10.031], [0.207, 0.348, 10.134], [6.791, 10.618, 10.178], [6.468, 1.829, 10.214], [4.261, 10.595, 11.609], [8.323, 3.576, 12.181], [4.2, 7.517, 12.147], [3.988, 3.717, 12.318], [8.519, 7.744, 12.218], [0.166, 10.924, 12.434], [2.701, 0.489, 13.076], [6.045, 1.948, 13.226], [1.878, 5.649, 13.352], [6.331, 5.449, 13.548], [1.611, 2.895, 13.985], [8.444, 1.035, 14.059], [3.548, 9.714, 14.055], [6.061, 11.54, 14.068], [6.145, 8.349, 14.23], [4.177, 2.247, 15.117], [2.22, 7.821, 15.008], [8.402, 6.47, 15.632], [1.047, 10.332, 15.567], [3.56, 11.887, 15.608], [4.243, 6.086, 15.819], [6.959, 2.944, 15.742], [1.935, 4.492, 16.187], [7.302, 9.163, 16.212], [1.524, 1.576, 16.451], [4.501, 9.438, 16.712], [4.19, 3.584, 17.979], [7.316, 11.708, 17.645], [1.778, 7.701, 17.91], [7.242, 2.458, 18.527], [1.697, 10.743, 18.449], [4.439, 6.714, 18.667], [3.922, 12.386, 18.447], [6.825, 8.121, 18.68], [0.775, 4.211, 18.598], [6.46, 4.974, 20.06], [0.675, 0.886, 19.851], [3.756, 9.252, 20.085], [2.972, 2.428, 20.11], [6.062, 10.801, 19.95], [0.205, 6.658, 20.086], [6.01, 1.466, 20.69], [0.249, 9.782, 20.608], [2.966, 5.791, 20.772], [3.102, 12.045, 21.931], [5.958, 7.681, 22.144], [0.252, 3.489, 22.029], [6.067, 4.782, 22.899], [0.194, 0.509, 22.644], [3.006, 8.597, 22.735], [3.872, 3.118, 22.742], [6.454, 11.12, 22.747], [0.594, 6.965, 22.856], [6.846, 2.082, 24.336], [1.033, 10.322, 23.953], [3.713, 6.26, 24.167], [4.52, 0.479, 24.178], [7.319, 8.711, 24.317], [1.668, 4.449, 24.087], [6.959, 5.919, 25.246], [1.855, 1.503, 24.761], [4.258, 9.585, 25.059], [4.366, 3.779, 26.33], [7.257, 10.858, 26.082], [1.309, 7.871, 26.301], [6.842, 2.574, 27.045], [1.664, 10.661, 26.685], [4.144, 6.778, 26.815], [4.316, 12.59, 27.13], [6.384, 7.913, 27.901], [0.661, 4.2, 26.762]]}}], "notes_on_the_results": {"notes": ["at electron barriers under 0.20 eV the Fermi level is inside r²SCAN's own conduction band, whose electrons may hold the barrier up", "in its cell the two crystals have mixed, so the interface isn't abrupt: the barrier there is that of the mixed layer found, and not of the contact's own crystal and face, and the interface energy includes the heat of that reaction, as far as this thin cell and short search let it go", "the search could add or remove atoms at the chemical potentials given, as if from a reservoir, and the interface energy includes what that gained; had the two crystals been their only source, with pure elements left over, the same cells would give −0.08 J/m², or less if those elements reacted in turn", "the calculated gap is 0.2 to 0.4 eV narrower than the measured one"]}, "run_times": ["structure search with the learned potential PET-MAD (187 atoms): 1,012 s on 16 vCPUs (AMD EPYC).", "r²SCAN relaxation in our DFT code (187 atoms): 426 s on 60 vCPUs (AMD EPYC).", "r²SCAN single point in our DFT code (187 atoms): 664 s on 60 vCPUs (AMD EPYC)."]}